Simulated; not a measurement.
{"formula": "C8H23AgN2O5", "space_group": "P-1", "property": "band gap", "method": {"name": "HSE06, without phonons or spin–orbit coupling, but for the values that name the coupling", "program": "dft"}, "notes": ["Coordinates of k are in the reciprocal axes of the conventional cell."], "structure": {"cell": {"a": 5.906, "b": 9.642, "c": 11.966, "alpha": 105.85, "beta": 97.89, "gamma": 99.66}, "sites": [["Ag", "2i", 0.0554, 0.1899, 0.2537], ["C", "2i", 0.1077, 0.9322, 0.401], ["C", "2i", 0.1362, 0.0365, 0.6216], ["C", "2i", 0.1634, 0.9077, 0.5213], ["C", "2i", 0.2716, 0.5298, 0.4651], ["C", "2i", 0.3913, 0.6657, 0.1126], ["C", "2i", 0.4214, 0.4834, 0.3737], ["C", "2i", 0.4184, 0.6102, 0.5879], ["C", "2i", 0.4522, 0.3057, 0.972], ["O", "2i", 0.1038, 0.853, 0.9725], ["O", "2i", 0.1129, 0.4471, 0.7886], ["O", "2i", 0.234, 0.2863, 0.9401], ["O", "2i", 0.3898, 0.0625, 0.1604], ["O", "2i", 0.4509, 0.7004, 0.9282], ["N", "2i", 0.1756, 1.0025, 0.7346], ["N", "2i", 0.2661, 0.4, 0.2592], ["H", "2i", 0.0274, 0.2019, 0.0035], ["H", "2i", 0.0435, 0.8084, 0.5234], ["H", "2i", 0.1221, 0.8356, 0.3309], ["H", "2i", 0.1385, 0.3819, 0.8368], ["H", "2i", 0.1616, 0.0907, 0.8016], ["H", "2i", 0.1552, 0.4291, 0.4668], ["H", "2i", 0.1554, 0.4632, 0.2361], ["H", "2i", 0.2251, 0.5386, 0.8327], ["H", "2i", 0.1585, 0.5973, 0.436], ["H", "2i", 0.2092, 0.7856, 0.9523], ["H", "2i", 0.2338, 0.027, 0.3958], ["H", "2i", 0.2655, 0.1357, 0.6263], ["H", "2i", 0.2344, 0.5811, 0.0662], ["H", "2i", 0.3405, 0.888, 0.5371], ["H", "2i", 0.2795, 0.9896, 0.0919], ["H", "2i", 0.3415, 0.9864, 0.7557], ["H", "2i", 0.3054, 0.6402, 0.6521], ["H", "2i", 0.3617, 0.3752, 0.1943], ["H", "2i", 0.3337, 0.7676, 0.1508], ["H", "2i", 0.4449, 0.1437, 0.1304], ["H", "2i", 0.4703, 0.286, 0.4117], ["H", "2i", 0.484, 0.6348, 0.184], ["H", "2i", 0.4682, 0.4172, 0.6347]], "relaxed_in": "r²SCAN+rVV10", "starting_structure": "a measured one from the Crystallography Open Database"}, "values": {"band_gap_eV": 5.12, "gap_type": "indirect, but nearly direct", "valence_top_at": "zone-boundary point k = (−0.5, 0.5, 0.5)", "conduction_bottom_at": "zone-boundary point k = (0, 0, 0.5)", "least_direct_gap_eV": 5.14, "least_direct_gap_at": "zone-boundary point k = (0, 0, 0.5)", "band_gap_with_spin_orbit_eV": 5.1}, "ground_state": {"method": "r²SCAN+rVV10", "program": "dft", "energy_above_hull_meV_per_atom": 72, "band_gap_eV": 3.86, "magnetic_order": "none"}, "notes_on_the_results": {"notes": ["The gap with spin–orbit coupling is HSE06's, less the 0.02 eV that the coupling takes from the gap in r²SCAN on this structure.", "The remaining notes are on the crystal's structure and ground state.", "Its volume ends 8% smaller than in the measured structure from which it began. The calculation leaves out thermal and zero-point expansion."], "on_the_method": {"known_error": "In our tests on crystals other than halides to which it gave 4 to 6 eV, HSE06 missed 14 measured band gaps by 0.4 eV on average, nearly always too narrow, and 28 edges of absorption by as much, either way."}}, "run_times": {"this_property": ["HSE06 single point with band energies (78 atoms, 12 k-points, bands at 4 k-points): 41 s on 32 vCPUs (AMD EPYC).", "r²SCAN single point, 2 runs (78 atoms): 11 s (16 k-points) and 29 s (72 k-points) on 16 vCPUs (AMD EPYC).", "r²SCAN single point with band energies, 2 runs (78 atoms, 16 k-points): 25 s (bands at 45 k-points) and 36 s (bands at 87 k-points) on 16 vCPUs (AMD EPYC).", "r²SCAN+SOC single point with band energies (78 atoms, 16 k-points, with a search for the band edges over many further k-points): 28 s on 16 vCPUs (AMD EPYC).", "Together these used 56 vCPU-minutes.", "Of these, the runs added for a study of the band edges with spin–orbit coupling (methods run: r²SCAN, r²SCAN+SOC) used 34 vCPU-minutes.", "A calculation may also rest on runs that weren't added for it."]}}